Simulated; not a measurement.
{"formula": "Hf5Zr5Ga6", "space_group": "Amm2", "property": "magnetic ground state among collinear orders", "method": {"name": "r²SCAN", "program": "dft", "known_error": "On metals with no moment on V to Ni or in an f shell in our tests, it told rightly whether a magnet has a net moment or is an antiferromagnet in 4 of 7, gave moments to 7 of 18 that have no magnetic order, and made weak magnets' moments several times too large. Its competing phases and elements may have used any of our builds. Put on one zero, their energies agreed within 0.13 meV per atom in nine of ten, but about one magnetic run in fifty ended in another state."}, "notes": ["The moments are spins alone, and a site's is that within a sphere whose radius is about 0.4 of its atom's shortest bond.", "A label such as Hf1 counts that element's sites, in the structure's order.", "The values with spin–orbit coupling rest on a further run, with no atom moved and the spins started along c. All the others leave it out.", "The polarisation is averaged over about 0.1 eV."], "caution": "Some of these results are doubtful; see the notes after them.", "values": {"magnetic_order": "ferromagnetic", "kind_of_order_is_decided_in_this_method": false, "net_moment_μB_per_formula_unit": 1.45, "magnetisation_T": 0.053, "site_moments_μB": {"Hf1": 0.03, "Hf2": 0.15, "Zr1": 0.05, "Zr2": 0.05, "Zr3": 0.05}, "spin_polarisation_at_fermi_level_percent": 0, "with_spin_orbit": {"sizes_of_spin_moments_μB": {"Hf": {"from": 0.04, "to": 0.17}}, "net_spin_moment_μB_per_formula_unit": 1.72}, "without_it_on_the_same_k_points": {"sizes_of_spin_moments_μB": {"Hf": {"from": 0.05, "to": 0.17}}, "net_spin_moment_μB_per_formula_unit": 1.77}, "list_of_orders": [{"order": "parallel spins", "energy_meV_per_magnetic_atom": -5.0}, {"order": "no moments", "energy_meV_per_magnetic_atom": 0}]}, "structure": {"cell": {"a": 5.729, "b": 13.869, "c": 8.043}, "sites": [["Hf", "2a", 0, 0, 0], ["Hf", "8f", 0.2499, 0.167, 0.2535], ["Zr", "2b", 0.5, 0, 0.5075], ["Zr", "4d", 0, 0.1213, 0.6322], ["Zr", "4e", 0.5, 0.1212, 0.8751], ["Ga", "2a", 0, 0, 0.3596], ["Ga", "2b", 0.5, 0, 0.1468], ["Ga", "4d", 0, 0.196, 0.9506], ["Ga", "4e", 0.5, 0.1967, 0.5566]], "relaxed_in": "r²SCAN", "starting_structure": "a calculated one from the Materials Project"}, "ground_state": {"method": "r²SCAN", "program": "dft", "energy_above_hull_meV_per_atom": 0}, "notes_on_the_results": {"notes": ["By their coarse meshes of k-points, the list's energies can be several meV off.", "The magnetic order is undecided, since a rougher run with opposed spins, which are slight within the atomic spheres, ended near or below parallel spins and wasn't followed up. The values are for the lowest of the other states. DFT often gives a metal weak moments that the real one lacks, so this one's may not be real.", "No state is clearly lower than this one, of those found from 11 collinear starts. The list's distances and energies, per magnetic atom, are from rougher runs with fewer k-points, on the structure relaxed from parallel spins. With the two compared states relaxed and with the full k-points, the best other state lies 5.3 meV per magnetic atom higher. One rougher run, whose opposed spins are slight within the atomic spheres, ended 0.2 meV per magnetic atom above parallel spins, and isn't counted among the other states. So parallel spins may lead by less or not at all. The atoms that count as magnetic here are 4/5 of the Hf."]}}